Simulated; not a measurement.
{"formula": "Au2Al2SeS3", "space_group": "C2", "property": "effective masses", "method": {"name": "r²SCAN without spin–orbit coupling or phonons, as the bare bands' conductivity masses, averaged over each edge's carriers at 300 K", "program": "The DFT code and BoltzTraP2 26.3.1", "known_error": "In our tests against HSE06 with spin–orbit coupling, r²SCAN's mean masses were 8% off for the electrons of 12 semiconductors and 13% off for the holes of nine, which were mostly too light."}, "notes": ["A carrier's mass is the harmonic mean over directions.", "The distance to the next band is the least at one k-point, among the states within 0.1 eV of the edge.", "Spin–orbit coupling on its heavy atoms can change the masses markedly.", "Coordinates of k are in the reciprocal axes of the conventional cell.", "The remaining notes are on the crystal's structure and ground state.", "The gap in r²SCAN is typically 20 to 30% too narrow, by our tests.", "With spin–orbit coupling a gap in r²SCAN is usually too narrow, so it needn't be nearer the real one than the gap without."], "caution": "The crystal's structure or ground state is in some doubt; see the notes after the results.", "structure": {"cell": {"a": 11.872, "b": 5.815, "c": 5.837, "beta": 119.7}, "sites": [["Au", "4c", 0.1319, 0, 0.7208], ["Al", "4c", 0.1319, 0.4959, 0.3624], ["Se", "2a", 0, 0.2568, 0], ["S", "2b", 0, 0.6758, 0.5], ["S", "4c", 0.2709, 0.2901, 0.7336]], "relaxed_in": "r²SCAN", "starting_structure": "a calculated one from the Open Quantum Materials Database"}, "values": {"electron_mass_mₑ": 0.4, "electron_masses_by_direction_mₑ": {"at 4° from the normal to the ab plane": 0.31, "at 4° from a": 0.37, "along b": 0.62}, "electron_density_of_states_mass_mₑ": 0.56, "effective_density_of_conduction_states_at_300_K_per_cm3": 1.1e+19, "conduction_bottom_at": "near k = (0, 0.08, 0)", "distance_to_the_next_conduction_band_eV": 0.14, "hole_mass_mₑ": 0.83, "hole_masses_by_direction_mₑ": {"at 18° from a": 0.41, "along b": 1.3, "at 18° from the normal to the ab plane": 2.4}, "hole_density_of_states_mass_mₑ": 1.0, "effective_density_of_valence_states_at_300_K_per_cm3": 2.5e+19, "valence_top_at": "zone-boundary point k = (1, 0, 0)", "distance_to_the_next_valence_band_eV": 0.68}, "ground_state": {"method": "r²SCAN", "program": "dft", "energy_above_hull_meV_per_atom": 116, "magnetic_order": "none"}, "notes_on_the_results": {"notes": ["The remaining notes are on the crystal's structure and ground state.", "The crystal's relaxation moved far from the starting structure."]}, "run_times": {"this_property": ["r²SCAN single point with band energies, 2 runs (8 atoms, 60 k-points): 13 s (bands at 1 k-point) and 28 s (bands at 86 k-points) on 4 vCPUs (Intel Xeon).", "r²SCAN single point with band energies, 4 runs (8 atoms, 60 k-points): from 12 s (bands at 320 k-points) to 15 s (bands at 260 k-points) on 16 vCPUs (Intel Xeon), summing to 53 s.", "BoltzTraP2, band interpolation and Boltzmann transport (8 atoms, 4 bands, 596 irreducible k-points): 11 s on 4 vCPUs (Intel Xeon).", "Together these used 18 vCPU-minutes."]}}